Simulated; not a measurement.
{"formula": "LaY4Se6", "space_group": "Cmcm", "property": "plasma frequency and Fermi velocity", "method": {"name": "r²SCAN+rVV10", "program": "The DFT code and BoltzTraP2 26.3.1", "known_error": "In our tests on 28 metals, its plasma frequencies missed the measured ones by 13% in the median and were mostly too high, most of all in the magnets Fe and FeSn, at 1.7 and 2.6 times the measured."}, "notes": ["BoltzTraP2 interpolated the bands from 220 irreducible k-points. The sums over the Fermi surface are at 300 K, without spin–orbit coupling. The plasma frequency is Drude's, unscreened. All electrons are taken to have one mean free path λ, which isn't calculated. Correlations that make electrons heavier are left out."], "structure": {"cell": {"a": 4.055, "b": 13.335, "c": 20.686}, "sites": [["La", "4c", 0, 0.1578, 0.25], ["Y", "8f", 0, 0.0908, 0.6255], ["Y", "8f", 0, 0.3594, 0.5386], ["Se", "4a", 0, 0, 0], ["Se", "4c", 0, 0.822, 0.25], ["Se", "8f", 0, 0.2678, 0.0905], ["Se", "8f", 0, 0.452, 0.6641]], "relaxed_in": "r²SCAN+rVV10", "starting_structure": "a calculated one from the Alexandria database"}, "values": {"plasma_frequency_eV": 3.12, "rms_fermi_velocity_1e5_m_per_s": 5.34, "resistivity_times_mean_free_path_1e-16_ohm_m2": 28.6, "lowest_plasma_frequency_eV": 1.26, "highest_plasma_frequency_eV": 3.83, "resistivity_times_mean_free_path_along_best_axis_1e-16_ohm_m2": 19.8, "resistivity_times_mean_free_path_along_worst_axis_1e-16_ohm_m2": 134}, "ground_state": {"method": "r²SCAN+rVV10", "program": "dft", "energy_above_hull_meV_per_atom": 14, "magnetic_order": "none"}, "notes_on_the_results": {"notes": ["The plasma frequency is 3.83 eV along b, 3.61 along a and 1.26 along c, with a root mean square of 3.12. On their own k-mesh, these sums have 0.33 states per eV and atom at the Fermi level.", "The resistivity times λ is 19.8 × 10⁻¹⁶ Ω m² along b, 21.2 along a and 134 along c, with a harmonic mean of 28.6."]}, "run_times": {"this_property": ["r²SCAN+rVV10 single point with band energies, 5 runs (22 atoms, 80 k-points): from 38 s (bands at 44 k-points) to 3.3 min (bands at 220 k-points) on 16 vCPUs (Intel Xeon), summing to 10 min.", "BoltzTraP2, band interpolation and Boltzmann transport, 3 runs (22 atoms, 9 bands): from 3 s (44 irreducible k-points) to 4 s (220 irreducible k-points) on 4 vCPUs (AMD EPYC), summing to 10 s.", "Together these used 2.7 vCPU-hours."]}}